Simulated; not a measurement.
{"series": "Ions by the loss of I from CBr₃₋ₙIₙ, in the gas", "what_changes": "the number of Br ligands that I replaces, n", "about": "These values are gathered from the members' own records, and the series may have further members that aren't given here. A pair of members is compared in the methods that have both. The methods disagree on it if two put it in opposite orders, each by more than any stated margin, and it's otherwise too close to tell if one is within that margin. Signs are counted likewise. A percentage is null where the mean size is within the margin. Agreement between methods doesn't show that they're right.", "quantities": [{"quantity": "the threshold at 0 K of dissociative attachment, with the electron on what is lost, in eV", "methods_and_checks": ["A threshold is the least energy that an electron has to bring for the parts at rest, with no barrier or resonance calculated, and a negative one means that the step gives out energy. Single points in PySCF, in a triple-zeta basis with diffuse functions (quadruple zeta for CCSD(T)), on ωB97X-D3(BJ) structures, with a shared spin–orbit shift and, unless the value is vertical, zero-point energy. A member may never have been made. Each ion has the lowest form that any start reached. Other isomers weren't searched for, and may lie lower. Thresholds of attachment aren't checked against measurements."], "members": [{"member": "e⁻ + CBr2I → CBr2 + I⁻", "ωB97M-V": -1.28, "PBE0-D3(BJ)": -1.03, "r²SCAN-D4": -1.15, "B2GP-PLYP-D3(BJ)": -1.1, "CCSD(T)": -1.3}, {"member": "e⁻ + CBrI2 → CBrI + I⁻", "ωB97M-V": -1.16, "PBE0-D3(BJ)": -0.94, "r²SCAN-D4": -1.09, "B2GP-PLYP-D3(BJ)": -1.0, "CCSD(T)": -1.2}, {"member": "e⁻ + CI3 → CI2 + I⁻", "ωB97M-V": -1.05, "PBE0-D3(BJ)": -0.88, "r²SCAN-D4": -1.05, "B2GP-PLYP-D3(BJ)": -0.92, "CCSD(T)": -1.13}], "agreement": {"margin": 0.05, "all methods": {"on_each_member's_sign": {"agree": 3, "disagree": 0}, "on_each_pair's_order": {"agree": 2, "disagree": 0, "too_close_to_tell": 1}}, "PBE0-D3(BJ) against ωB97M-V": {"on_each_member's_sign": {"agree": 3, "disagree": 0}, "on_each_pair's_order": {"agree": 3, "disagree": 0}, "mean_difference": 0.213, "mean_absolute_difference_as_percent_of_the_mean_size": 18.3, "mean_absolute_difference_in_changes_between_members_as_percent_of_their_mean_size": 34.8}, "r²SCAN-D4 against ωB97M-V": {"on_each_member's_sign": {"agree": 3, "disagree": 0}, "on_each_pair's_order": {"agree": 2, "disagree": 0, "too_close_to_tell": 1}, "mean_difference": 0.0667, "mean_absolute_difference_as_percent_of_the_mean_size": 5.7, "mean_absolute_difference_in_changes_between_members_as_percent_of_their_mean_size": 56.5}, "B2GP-PLYP-D3(BJ) against ωB97M-V": {"on_each_member's_sign": {"agree": 3, "disagree": 0}, "on_each_pair's_order": {"agree": 3, "disagree": 0}, "mean_difference": 0.157, "mean_absolute_difference_as_percent_of_the_mean_size": 13.5, "mean_absolute_difference_in_changes_between_members_as_percent_of_their_mean_size": 21.7}, "CCSD(T) against ωB97M-V": {"on_each_member's_sign": {"agree": 3, "disagree": 0}, "on_each_pair's_order": {"agree": 3, "disagree": 0}, "mean_difference": -0.0467, "mean_absolute_difference_as_percent_of_the_mean_size": 4.0, "mean_absolute_difference_in_changes_between_members_as_percent_of_their_mean_size": 26.1}}}, {"quantity": "the threshold at 0 K of dissociative ionisation, in eV", "methods_and_checks": ["A threshold is the least energy that an electron has to bring for the parts at rest, with no barrier or resonance calculated, and a negative one means that the step gives out energy. Single points in PySCF, in a triple-zeta basis with diffuse functions (quadruple zeta for CCSD(T)), on ωB97X-D3(BJ) structures, with a shared spin–orbit shift and, unless the value is vertical, zero-point energy. A member may never have been made. Each ion has the lowest form that any start reached. Other isomers weren't searched for, and may lie lower. The check that follows covers only the members that are marked as within it. On 16 measured thresholds of dissociative ionisation (of halomethanes, three hydrides and three carbonyls), ωB97M-V is off by a mean of 0.25 eV (2.1%), which passes the limit of 3% that was set beforehand, as do its trends."], "members": [{"member": "e⁻ + CBr2I → CBr2⁺ + I + 2 e⁻", "ωB97M-V": 10.45, "PBE0-D3(BJ)": 10.57, "r²SCAN-D4": 10.43, "B2GP-PLYP-D3(BJ)": 10.47, "CCSD(T)": 10.48}, {"member": "e⁻ + CBrI2 → CBrI⁺ + I + 2 e⁻", "ωB97M-V": 10.23, "PBE0-D3(BJ)": 10.32, "r²SCAN-D4": 10.16, "B2GP-PLYP-D3(BJ)": 10.21, "CCSD(T)": 10.2}, {"member": "e⁻ + CI3 → CI2⁺ + I + 2 e⁻", "ωB97M-V": 10.06, "PBE0-D3(BJ)": 10.1, "r²SCAN-D4": 9.92, "B2GP-PLYP-D3(BJ)": 10.0, "CCSD(T)": 9.96}], "agreement": {"margin": 0.05, "all methods": {"on_each_member's_sign": {"agree": 3, "disagree": 0}, "on_each_pair's_order": {"agree": 3, "disagree": 0}}, "PBE0-D3(BJ) against ωB97M-V": {"on_each_member's_sign": {"agree": 3, "disagree": 0}, "on_each_pair's_order": {"agree": 3, "disagree": 0}, "mean_difference": 0.0833, "mean_absolute_difference_as_percent_of_the_mean_size": 0.8, "mean_absolute_difference_in_changes_between_members_as_percent_of_their_mean_size": 20.5}, "r²SCAN-D4 against ωB97M-V": {"on_each_member's_sign": {"agree": 3, "disagree": 0}, "on_each_pair's_order": {"agree": 3, "disagree": 0}, "mean_difference": -0.0767, "mean_absolute_difference_as_percent_of_the_mean_size": 0.7, "mean_absolute_difference_in_changes_between_members_as_percent_of_their_mean_size": 30.8}, "B2GP-PLYP-D3(BJ) against ωB97M-V": {"on_each_member's_sign": {"agree": 3, "disagree": 0}, "on_each_pair's_order": {"agree": 3, "disagree": 0}, "mean_difference": -0.02, "mean_absolute_difference_as_percent_of_the_mean_size": 0.3, "mean_absolute_difference_in_changes_between_members_as_percent_of_their_mean_size": 20.5}, "CCSD(T) against ωB97M-V": {"on_each_member's_sign": {"agree": 3, "disagree": 0}, "on_each_pair's_order": {"agree": 3, "disagree": 0}, "mean_difference": -0.0333, "mean_absolute_difference_as_percent_of_the_mean_size": 0.5, "mean_absolute_difference_in_changes_between_members_as_percent_of_their_mean_size": 33.3}}}, {"quantity": "the threshold at 0 K of dissociative attachment, with the electron on what remains, in eV", "methods_and_checks": ["A threshold is the least energy that an electron has to bring for the parts at rest, with no barrier or resonance calculated, and a negative one means that the step gives out energy. Single points in PySCF, in a triple-zeta basis with diffuse functions (quadruple zeta for CCSD(T)), on ωB97X-D3(BJ) structures, with a shared spin–orbit shift and, unless the value is vertical, zero-point energy. A member may never have been made. Each ion has the lowest form that any start reached. Other isomers weren't searched for, and may lie lower. Thresholds of attachment aren't checked against measurements."], "members": [{"member": "e⁻ + CBr2I → CBr2⁻ + I", "ωB97M-V": -0.24, "PBE0-D3(BJ)": -0.08, "r²SCAN-D4": -0.24, "B2GP-PLYP-D3(BJ)": -0.14, "CCSD(T)": -0.28}, {"member": "e⁻ + CBrI2 → CBrI⁻ + I", "ωB97M-V": -0.3, "PBE0-D3(BJ)": -0.15, "r²SCAN-D4": -0.33, "B2GP-PLYP-D3(BJ)": -0.18, "CCSD(T)": -0.33}, {"member": "e⁻ + CI3 → CI2⁻ + I", "ωB97M-V": -0.34, "PBE0-D3(BJ)": -0.22, "r²SCAN-D4": -0.4, "B2GP-PLYP-D3(BJ)": -0.21, "CCSD(T)": -0.38}], "agreement": {"margin": 0.05, "all methods": {"on_each_member's_sign": {"agree": 3, "disagree": 0}, "on_each_pair's_order": {"agree": 1, "disagree": 0, "too_close_to_tell": 2}}, "PBE0-D3(BJ) against ωB97M-V": {"on_each_member's_sign": {"agree": 3, "disagree": 0}, "on_each_pair's_order": {"agree": 2, "disagree": 0, "too_close_to_tell": 1}, "mean_difference": 0.143, "mean_absolute_difference_as_percent_of_the_mean_size": 48.9, "mean_absolute_difference_in_changes_between_members_as_percent_of_their_mean_size": 40.0}, "r²SCAN-D4 against ωB97M-V": {"on_each_member's_sign": {"agree": 3, "disagree": 0}, "on_each_pair's_order": {"agree": 2, "disagree": 0, "too_close_to_tell": 1}, "mean_difference": -0.03, "mean_absolute_difference_as_percent_of_the_mean_size": 10.2, "mean_absolute_difference_in_changes_between_members_as_percent_of_their_mean_size": 60.0}, "B2GP-PLYP-D3(BJ) against ωB97M-V": {"on_each_member's_sign": {"agree": 3, "disagree": 0}, "on_each_pair's_order": {"agree": 1, "disagree": 0, "too_close_to_tell": 2}, "mean_difference": 0.117, "mean_absolute_difference_as_percent_of_the_mean_size": 39.8, "mean_absolute_difference_in_changes_between_members_as_percent_of_their_mean_size": 30.0}, "CCSD(T) against ωB97M-V": {"on_each_member's_sign": {"agree": 3, "disagree": 0}, "on_each_pair's_order": {"agree": 1, "disagree": 0, "too_close_to_tell": 2}, "mean_difference": -0.0367, "mean_absolute_difference_as_percent_of_the_mean_size": 12.5, "mean_absolute_difference_in_changes_between_members_as_percent_of_their_mean_size": 10.0}}}]}